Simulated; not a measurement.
{"material": "Al(111) on K-ended KMgF₃(001) (cubic perovskite structure)", "family": "metal films on oxides and halides", "design": {"metal": "Al(111)", "substrate": "KMgF3(001):K"}, "interface": "Al(111) on K-ended KMgF₃(001) (cubic perovskite structure)", "metal_structure": "fcc", "model": "A clean film on a clean face, at 0 K. It is strained to a common cell with at least six of its atoms to a layer, and never to a smaller one or a multiple of that, even where the two lattices match, so it usually meets the face at many different sites. The work of adhesion is the work to part them, or twice the metal's surface energy if that is less. The contact angle follows from it by the Young–Dupré equation.", "method": "r²SCAN+rVV10 with PAW at 450 eV, in the DFT code. The learned potential PET-MAD searched for the face's reconstruction and the film's placing, and DFT relaxed the lowest that it found, with the ceramic's lower half held and the film's outer layers rigid. There is no dipole correction. Each material's crystal and surface energy, and an insulator's band edges, were calculated once beforehand, and aren't among this design's timed runs.", "check_against_measurements": {"summary": "The work of adhesion was compared with published wetting, mostly read at second hand (Harding 1970, Ogino 1973, Li 1992, Gladkikh 2015, and others). Nearly all is of liquid drops, whose works were divided by 0.78, the median ratio of the liquids' measured tensions to the calculated surface energies. On 46 pairs, changes were 0.73 J/m² off, against 0.84 for predicting none, but changes of substrate alone were no better than predicting none, and Fe, Co and Ni on silica came out about 1 J/m² too low. So the least change is supported only for a change of metal. A single contact angle, fitted to all pairs, does better, at 0.60. Pairs that reacted in the laboratory were left out, though some are allowed here, such as Ti on MgO. The angle was not scored, and the height and the barrier are unchecked. Three pairs that were found later, on Y₂O₃ and BaTiO₃, were missed by 0.4 to 0.6 J/m², and leave those figures nearly as they are. Only 16 of the listed crystals were compared, so the rest are unchecked, as are films of Sb, Bi and compounds.", "properties": {"work of adhesion": {"bar": "missed, with an error in a change of 0.73 J/m² where at most 0.45 was allowed, and 73% of signs right where 80% were needed", "least_change_taken_as_resolved": "0.8 J/m²"}}, "failed": {"a work of adhesion's change between two substrates": "an error in a change of 0.68 J/m², against a bar of 0.45 and 0.60 for predicting no change"}}, "known_limit": "The work to part is the strained film's, while the metal's surface energy is the unstrained one. The contact angle, the cap on the work of adhesion and any interface energy therefore mix the two, and may be biased where the strain changes the film's area by over 5%, as it does in this cell. The size of that bias wasn't calculated.", "warnings": ["This face's ending names its highest atoms, or an ionic crystal's highest cation, which needn't make up its whole outer plane."], "caution": "Some of these results are doubtful; see the notes after them.", "work_of_adhesion_J_per_m2": 0.26, "work_to_part_J_per_m2": 0.26, "work_to_part_before_sides_relax_J_per_m2": 0.78, "work_to_part_by_PET_MAD_J_per_m2": 0.28, "given_back_as_sides_relax_J_per_m2": {"film": 0.19, "ceramic": 0.34}, "contact_angle_degrees": 138, "metal_surface_energy_J_per_m2": 1.03, "ceramic_surface_energy_mean_of_both_faces_J_per_m2": 0.71, "first_layer_above_highest_ceramic_atom_angstrom": 2.6, "first_layer_to_nearest_ceramic_atom": {"Al–K": {"least_angstrom": 3.42, "mean_angstrom": 3.64, "film_atoms": 12, "film_atoms_near_the_least": 8, "near_means_within_angstrom": 0.35}, "Al–F": {"least_angstrom": 1.86, "mean_angstrom": 3.46, "film_atoms": 12, "film_atoms_near_the_least": 2, "near_means_within_angstrom": 0.35}, "Al–Mg": {"least_angstrom": 4.65, "mean_angstrom": 5.52, "film_atoms": 12, "film_atoms_near_the_least": 2, "near_means_within_angstrom": 0.35}}, "in_the_top_angstrom_of_a_cell_of_the_bare_face": "1 F and 1 K", "area_angstrom2": 78.5, "film_principal_strains": [-0.0068, -0.0443], "angle_as_laid_between_film_shortest_in_plane_bond_and_face_shortest_repeat_degrees": 14.0, "k_mesh": [5, 2, 1], "electron_barrier_with_HSE06_edges_eV": 2.87, "ceramic_HSE06_gap_on_its_mesh_eV": 9.72, "barrier_range_over_the_middle_atoms_eV": 0.42, "barrier_definition": "The bulk's HSE06 conduction edge, lined up on the electrostatic potential at the slab's middle atoms, less the slab's r²SCAN+rVV10 Fermi level. The range is the span of those atoms' line-ups. That span is between single sites of a thin, relaxed slab, and isn't the mean's error. In 173 test designs the innermost atoms alone moved the mean by at most about 0.25 eV.", "bulk_HSE06_and_r2SCAN_edges_seconds_on_16_CPUs": 21, "crystals": ["KMgF₃ is indexed in Pm-3m, with a = 3.962 Å, as DFT relaxed it. It started from the Crystallography Open Database's entry 9006966, which PET-MAD relaxed first."], "structure_relaxed_by_PET_MAD": {"cell_angstrom": [[3.962, 3.962, 0.0], [-11.886, 7.924, 0.0], [0.0, 0.0, 31.509]], "elements": ["K", "K", "K", "K", "K", "F", "F", "F", "F", "F", "Mg", "Mg", "Mg", "Mg", "Mg", "F", "F", "F", "F", "F", "F", "F", "F", "F", "F", "K", "K", "K", "K", "K", "F", "F", "F", "F", "F", "Mg", "Mg", "Mg", "Mg", "Mg", "F", "F", "F", "F", "F", "F", "F", "F", "F", "F", "K", "K", "K", "K", "K", "F", "F", "F", "F", "F", "Mg", "Mg", "Mg", "Mg", "Mg", "F", "F", "F", "F", "F", "F", "F", "F", "F", "F", "Al", "Al", "Al", "Al", "Al", "Al", "Al", "Al", "Al", "Al", "Al", "Al", "Al", "Al", "Al", "Al", "Al", "Al", "Al", "Al", "Al", "Al", "Al", "Al", "Al", "Al", "Al", "Al", "Al", "Al", "Al", "Al", "Al", "Al", "Al", "Al", "Al", "Al", "Al", "Al", "Al", "Al", "Al", "Al", "Al", "Al", "Al", "Al"], "positions_angstrom": [[-7.901, 7.907, 15.589], [-4.038, 4.042, 15.587], [-3.865, 7.831, 15.584], [-11.881, 7.92, 15.494], [-0.005, 3.974, 15.578], [-5.935, 5.942, 15.491], [-1.794, 1.8, 16.284], [-1.97, 5.939, 15.487], [-6.122, 10.093, 16.303], [1.989, 1.977, 15.497], [-5.947, 5.95, 13.556], [-1.975, 1.979, 13.398], [-1.969, 5.935, 13.552], [-5.938, 9.904, 13.393], [1.987, 1.978, 13.573], [-7.977, 5.956, 13.634], [0.061, 5.928, 13.624], [-3.958, 5.941, 13.489], [-7.879, 9.906, 13.585], [-0.033, 1.975, 13.588], [-5.953, 7.981, 13.633], [-1.962, 3.905, 13.628], [-1.978, 7.923, 13.491], [-9.904, 7.882, 13.588], [1.988, 3.998, 13.587], [-7.918, 7.919, 11.466], [-3.987, 3.987, 11.496], [-3.93, 7.893, 11.494], [0.001, -0.002, 11.463], [-0.001, 3.964, 11.467], [-5.987, 5.986, 11.559], [-1.976, 1.976, 11.498], [-1.938, 5.9, 11.556], [-5.942, 9.904, 11.494], [1.984, 1.977, 11.576], [-5.943, 5.943, 9.528], [-1.981, 1.981, 9.528], [-1.981, 5.943, 9.528], [-5.943, 9.905, 9.528], [1.981, 1.981, 9.528], [-7.924, 5.943, 9.528], [0.0, 5.943, 9.528], [-3.962, 5.943, 9.528], [-7.924, 9.905, 9.528], [0.0, 1.981, 9.528], [-5.943, 7.924, 9.528], [-1.981, 3.962, 9.528], [-5.943, 3.962, 9.528], [-9.905, 7.924, 9.528], [1.981, 3.962, 9.528], [-7.924, 7.924, 7.5], [-3.962, 3.962, 7.5], [-3.962, 7.924, 7.5], [0.0, 0.0, 7.5], [0.0, 3.962, 7.5], [-5.943, 5.943, 7.549], [-1.981, 1.981, 7.549], [-1.981, 5.943, 7.549], [-5.943, 9.905, 7.549], [-9.905, 9.905, 7.549], [-5.943, 5.943, 5.614], [-1.981, 1.981, 5.614], [-1.981, 5.943, 5.614], [-5.943, 9.905, 5.614], [-9.905, 9.905, 5.614], [-7.924, 5.943, 5.5], [0.0, 5.943, 5.5], [-3.962, 5.943, 5.5], [-7.924, 9.905, 5.5], [0.0, 1.981, 5.5], [-5.943, 7.924, 5.5], [-1.981, 3.962, 5.5], [-5.943, 3.962, 5.5], [-9.905, 7.924, 5.5], [1.981, 3.962, 5.5], [-0.27, 6.258, 19.021], [-7.559, 15.496, 19.015], [-2.932, 6.91, 19.027], [1.682, 8.208, 19.021], [-9.614, 13.588, 18.1], [-6.224, 10.198, 18.118], [-1.658, 11.611, 19.023], [-1.005, 8.946, 19.035], [-8.864, 10.939, 18.95], [-4.316, 12.254, 19.024], [-3.673, 9.596, 19.02], [-6.959, 12.843, 18.948], [0.142, 7.806, 21.349], [-11.073, 13.092, 21.347], [-2.507, 8.474, 21.366], [-1.839, 5.826, 21.369], [-9.108, 15.058, 21.35], [-5.819, 11.77, 21.341], [-5.159, 9.145, 21.344], [-0.526, 10.455, 21.366], [-8.453, 12.439, 21.277], [-7.784, 9.804, 21.338], [-3.177, 11.124, 21.331], [-6.469, 14.416, 21.314], [0.591, 9.332, 23.706], [1.251, 6.69, 23.706], [-2.05, 9.992, 23.706], [-1.39, 7.351, 23.706], [-0.73, 4.709, 23.706], [-5.352, 13.294, 23.706], [-4.692, 10.652, 23.706], [-4.032, 8.011, 23.706], [-7.994, 13.954, 23.706], [-7.333, 11.313, 23.706], [-6.673, 8.671, 23.706], [-9.975, 11.973, 23.706], [-0.29, 6.25, 26.009], [-7.553, 15.495, 26.009], [-2.931, 6.91, 26.009], [1.692, 8.231, 26.009], [-9.534, 13.514, 26.009], [-6.233, 10.212, 26.009], [-1.61, 11.533, 26.009], [-0.95, 8.891, 26.009], [-8.874, 10.872, 26.009], [-4.252, 12.193, 26.009], [-3.591, 9.552, 26.009], [-6.893, 12.854, 26.009]]}, "structure_relaxed_by_DFT": {"cell_angstrom": [[3.962, 3.962, 0.0], [-11.886, 7.924, 0.0], [0.0, 0.0, 31.509]], "elements": ["K", "K", "K", "K", "K", "F", "F", "F", "F", "F", "Mg", "Mg", "Mg", "Mg", "Mg", "F", "F", "F", "F", "F", "F", "F", "F", "F", "F", "K", "K", "K", "K", "K", "F", "F", "F", "F", "F", "Mg", "Mg", "Mg", "Mg", "Mg", "F", "F", "F", "F", "F", "F", "F", "F", "F", "F", "K", "K", "K", "K", "K", "F", "F", "F", "F", "F", "Mg", "Mg", "Mg", "Mg", "Mg", "F", "F", "F", "F", "F", "F", "F", "F", "F", "F", "Al", "Al", "Al", "Al", "Al", "Al", "Al", "Al", "Al", "Al", "Al", "Al", "Al", "Al", "Al", "Al", "Al", "Al", "Al", "Al", "Al", "Al", "Al", "Al", "Al", "Al", "Al", "Al", "Al", "Al", "Al", "Al", "Al", "Al", "Al", "Al", "Al", "Al", "Al", "Al", "Al", "Al", "Al", "Al", "Al", "Al", "Al", "Al"], "positions_angstrom": [[-7.91, 7.911, 15.592], [-4.048, 4.049, 15.61], [-3.872, 7.835, 15.608], [-11.889, 7.928, 15.49], [-0.011, 3.976, 15.586], [-5.934, 5.934, 15.452], [-1.82, 1.827, 16.208], [-1.987, 5.951, 15.452], [-6.114, 10.081, 16.216], [1.981, 1.982, 15.456], [-5.948, 5.949, 13.542], [-1.979, 1.98, 13.426], [-1.975, 5.938, 13.541], [-5.945, 9.908, 13.425], [1.982, 1.981, 13.557], [-7.974, 5.957, 13.582], [0.05, 5.93, 13.58], [-3.962, 5.944, 13.44], [-7.89, 9.909, 13.536], [-0.033, 1.979, 13.536], [-5.957, 7.974, 13.582], [-1.967, 3.913, 13.58], [-1.981, 7.924, 13.44], [-9.908, 7.891, 13.536], [1.985, 3.997, 13.537], [-7.922, 7.922, 11.508], [-3.982, 3.983, 11.526], [-3.942, 7.904, 11.526], [-0.0, 0.0, 11.503], [-0.002, 3.965, 11.507], [-5.987, 5.988, 11.531], [-1.981, 1.982, 11.496], [-1.937, 5.9, 11.531], [-5.942, 9.905, 11.496], [1.981, 1.981, 11.547], [-5.943, 5.943, 9.528], [-1.981, 1.981, 9.528], [-1.981, 5.943, 9.528], [-5.943, 9.905, 9.528], [1.981, 1.981, 9.528], [-7.924, 5.943, 9.528], [0.0, 5.943, 9.528], [-3.962, 5.943, 9.528], [-7.924, 9.905, 9.528], [0.0, 1.981, 9.528], [-5.943, 7.924, 9.528], [-1.981, 3.962, 9.528], [-5.943, 3.962, 9.528], [-9.905, 7.924, 9.528], [1.981, 3.962, 9.528], [-7.924, 7.924, 7.5], [-3.962, 3.962, 7.5], [-3.962, 7.924, 7.5], [0.0, 0.0, 7.5], [0.0, 3.962, 7.5], [-5.943, 5.943, 7.549], [-1.981, 1.981, 7.549], [-1.981, 5.943, 7.549], [-5.943, 9.905, 7.549], [-9.905, 9.905, 7.549], [-5.943, 5.943, 5.614], [-1.981, 1.981, 5.614], [-1.981, 5.943, 5.614], [-5.943, 9.905, 5.614], [-9.905, 9.905, 5.614], [-7.924, 5.943, 5.5], [0.0, 5.943, 5.5], [-3.962, 5.943, 5.5], [-7.924, 9.905, 5.5], [0.0, 1.981, 5.5], [-5.943, 7.924, 5.5], [-1.981, 3.962, 5.5], [-5.943, 3.962, 5.5], [-9.905, 7.924, 5.5], [1.981, 3.962, 5.5], [-0.293, 6.276, 18.981], [-7.578, 15.509, 18.972], [-2.957, 6.925, 19.001], [1.657, 8.229, 18.972], [-9.623, 13.597, 18.064], [-6.232, 10.192, 18.069], [-1.672, 11.6, 18.966], [-1.014, 8.946, 18.995], [-8.88, 10.942, 18.894], [-4.324, 12.254, 18.98], [-3.673, 9.598, 18.975], [-6.974, 12.85, 18.895], [0.135, 7.802, 21.318], [-11.077, 13.087, 21.31], [-2.518, 8.474, 21.338], [-1.843, 5.819, 21.347], [-9.113, 15.05, 21.312], [-5.829, 11.764, 21.303], [-5.172, 9.143, 21.31], [-0.537, 10.452, 21.342], [-8.465, 12.437, 21.248], [-7.791, 9.801, 21.302], [-3.184, 11.12, 21.311], [-6.472, 14.407, 21.297], [0.601, 9.329, 23.667], [1.261, 6.688, 23.667], [-2.041, 9.99, 23.667], [-1.38, 7.348, 23.667], [-0.72, 4.707, 23.667], [-5.342, 13.291, 23.667], [-4.682, 10.65, 23.667], [-4.022, 8.008, 23.667], [-7.984, 13.952, 23.667], [-7.323, 11.31, 23.667], [-6.663, 8.669, 23.667], [-9.965, 11.971, 23.667], [-0.28, 6.248, 25.97], [-7.544, 15.492, 25.97], [-2.921, 6.908, 25.97], [1.702, 8.229, 25.97], [-9.524, 13.511, 25.97], [-6.223, 10.21, 25.97], [-1.6, 11.53, 25.97], [-0.94, 8.889, 25.97], [-8.864, 10.87, 25.97], [-4.242, 12.191, 25.97], [-3.581, 9.549, 25.97], [-6.883, 12.851, 25.97]]}, "notes_on_the_results": {"warnings": ["This interface has reacted: the film has pulled 2 F out of place, breaking each one's shortest bond to the ceramic. So these works are not those of an intact interface.", "The ceramic's top, from which the height is taken, is at its highest F, and 0.74 Å above the bare face's. Of the atoms in its outer 1 Å, 2 of 5 F have risen by 0.73 to 0.74 Å and 4 of 5 K have risen by 0.18 to 0.20 Å. The rest have kept their heights within 0.1 Å."]}, "run_times": ["search of a film's placings with PET-MAD (123 atoms): 166 s on 16 vCPUs (AMD EPYC).", "r²SCAN+rVV10 relaxation of a slab, 5 runs (48 to 123 atoms): 34 to 552 s each on 16 vCPUs (AMD EPYC).", "r²SCAN+rVV10 levels of a slab (123 atoms): 151 s on 16 vCPUs (Intel Xeon)."]}